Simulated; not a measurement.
{"material": "amorphous La₀.₉Hf₀.₁O₁.₅₅ on InAlAs₂", "family": "amorphous insulators on silicon, germanium and other cubic channels", "design": {"channel": "InAlAs2", "host": "La", "guest": "Hf", "share": 0.1, "nitrogen": 0}, "what": "band alignment of amorphous La₀.₉Hf₀.₁O₁.₅₅ and InAlAs₂(001), as the mean of 10 stacks", "method": "A stack is periodic, with two abrupt interfaces on InAlAs₂(001), and has no native oxide, interlayer, hydrogen or fixed charge. Both of the channel's faces end in Al and In. The insulator has just enough extra anions to take the electrons of the faces' cut bonds. The channel is an unstrained, ordered cell of eight atoms, and not a random alloy. The insulator was melted and quenched between the faces by the learned potential PET-MAD, with every mass set to 25 u, under restraints that keep the channel whole, its back bonds free of anions, the anions apart and the film unpolarised. Then r²SCAN relaxed it for up to about eight steps at one k-point, with the channel's inner planes held, and lined up the two sides by the potentials at their atoms. The insulator's edges are medians over 6 cells of the glass alone, which PET-MAD quenched and r²SCAN relaxed. They are from PBE0 with 1/ε∞ of exact exchange, in one snapshot of PET-MAD's zero-point and 300 K vibrations. The channel's edges are HSE06's at r²SCAN's lattice, with the valence edge raised as spin–orbit coupling raises r²SCAN's. The code is our DFT code, but for the channel's lattice and spin–orbit shift and the glass's ε∞, which are VASP's. The optical permittivity is from r²SCAN in VASP.", "check_against_measurements": {"summary": "This method failed its check, against internal photoemission from one group on 12 channels and photoemission from seven groups on silicon. Between channels, a change in the insulator's conduction edge over the channel's valence edge was 0.68 eV off (root mean square), where 0.5 was allowed and predicting no change gives 0.70. A change of insulator was 0.69 eV off for electrons, against 0.64, and 0.87 for holes, against 0.92. Without silica, both were about twice as far off as predicting no change. Against internal photoemission, the conduction edges of insulators other than silica lay 0.5 eV too low on silicon, on average, and 0.5 eV too high on germanium. Barriers for holes were 0.7 eV too high on average, and Al₂O₃'s and HfO₂'s on silicon 0.9 to 2.3 eV too high. Nine of the alloy channels weren't compared, SiGe among them. The channel's gap, which the barrier for electrons subtracts, is unchecked, as are the density, the permittivity and the bonds.", "properties": {}}, "caveats": ["The potential feels no long-range field, and it sets where the ions near the interface end up, and so the interface's dipole. Melting eight pairs again in r²SCAN moved their mean barriers by up to 0.7 eV, and the standard errors leave that out.", "A stack has a gap if r²SCAN gives it over 0.3 eV at its one k-point. The others are averaged in, and the mean is unsound if they are the majority.", "By our own rule, a cell is partly crystallised if its cations' strongest Bragg peak is over half a perfect crystal's. Glassy ones have 0.15 to 0.4 of it, and some lie between.", "The hybrid's gaps of these glasses can miss those of real films by about 2 eV either way. Silica's is 9.9 eV against a measured 8.9 (Afanas'ev and Stesmans, 2000)."], "percent_of_stacks_with_a_gap": 100.0, "channel_gap_ev": 1.361, "values": {"electron_barrier_ev": 1.807, "hole_barrier_ev": 1.991, "insulator_gap_ev": 5.159, "density_g_cm3": 6.406, "optical_permittivity": 4.188}, "standard_errors_of_sampling": {"electron_barrier_ev": 0.159, "hole_barrier_ev": 0.081, "insulator_gap_ev": 0.164, "density_g_cm3": 0.056, "optical_permittivity": 0.036}, "standard_deviation_between_stacks_ev": 0.176, "with_the_glass_edges_from": {"r2scan": {"electron_barrier_ev": 1.24, "hole_barrier_ev": 1.181}, "hse06": {"electron_barrier_ev": 1.561, "hole_barrier_ev": 1.85}, "dielectric_dependent_pbe0_at_rest": {"electron_barrier_ev": 1.885, "hole_barrier_ev": 2.17}}, "partly_crystallised_but_counted_with_the_rest": {"stacks": "1 of 10", "cells_of_the_glass": "2 of 6"}, "definitions": "The barrier for holes is the channel's valence edge less the insulator's, and that for electrons is the insulator's conduction edge less the channel's. By our own rule, the glass's valence edge passes over one filled level for every 20 anions, which in oxides usually puts it 0.2 to 0.7 eV under the highest, and with nitrogen can put it further. Its conduction edge passes over up to as many empty levels that are spread over fewer than ten atoms.", "run_times": ["r²SCAN and HSE06 on the channel's crystal in our DFT code (8 atoms): 322 s on 16 vCPUs (Intel Xeon).", "melt, quench and vibrations of the glass with PET-MAD, 6 runs (92 atoms): 702 to 2,034 s each on 4 vCPUs (AMD EPYC, Intel Xeon).", "r²SCAN relaxation of the glass in our DFT code, 6 runs (92 atoms): 170 to 773 s each on 16 vCPUs (AMD EPYC, Intel Xeon).", "levels of the glass in our DFT code, once with HSE06 and twice with dielectric-dependent PBE0, 6 runs (92 atoms): 469 to 843 s each on 16 vCPUs (AMD EPYC, Intel Xeon).", "melt and quench of the insulator on the channel with PET-MAD, 10 runs (225 atoms): 493 to 1,191 s each on 16 vCPUs (AMD EPYC, Intel Xeon).", "r²SCAN relaxation of the stack in our DFT code, 10 runs (225 atoms): 322 to 785 s each on 16 vCPUs (AMD EPYC, Intel Xeon)."]}